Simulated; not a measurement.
{"property": "core-level binding energies and their shifts (XPS)", "surface": "bare Mo(110)", "species": "What this step leaves on the surface.", "step": "Further dissociation, on bare Mo(110): first AlMe₃ monomer dissociates at its bond to Me; and in this step the fragment gives Me to the face", "equation": "AlMe₂* → AlMe* + Me*", "notation": "A star marks what is bound to the surface. Me is methyl.", "molecules": ["AlMe₃, trimethylaluminium (TMA)"], "structure_from": "r²SCAN+rVV10 in our DFT code relaxed it, after a search with a learned potential. Nothing here shows that the step occurs, and the product may have lower forms.", "series": ["Core levels after a step on several surfaces: first AlMe₃ monomer dissociates at its bond to Me; and in this step the fragment gives Me to the face, changing the surface", "Core levels after a step on bare Mo(110): AlMe₃ monomer loses one Me after another, the first as it arrives from the gas, changing the number of ligands already lost"], "slab": "The slab was cut from the bulk crystal, with 4 atomic layers. The lowest 2 are held at the bulk's places. Here its cell has 64 Mo, Al, 3 C and 9 H in all, on 1.12 nm², which makes 0.89 of the added species per nm².", "definition": "A binding energy is the energy that takes one electron out of that atom's core shell, with the other electrons relaxed and the nuclei held, as in the main line of an X-ray photoelectron spectrum (XPS). It counts from the Fermi level. For a shift from a gas, the clean face's work function is added. A shift is this line less the other, so that a positive one is a higher binding energy. Its initial-state part is the change in the depth of the shell's Kohn–Sham level without a hole, and its final-state part is the rest, which is negative where the hole is better screened. Satellites, multiplets and vibrations are left out.", "method": "Plane-wave PAW DFT in VASP 6.6.1, in r²SCAN, RPBE and PBEsol, all on that one structure, with a cutoff of 450 eV, real-space projectors, Gaussian smearing of 0.15 eV, a Γ-centred 3×3 mesh, and the Coulomb kernel cut off across the vacuum. The PAW files are Mo_sv, Al_GW, C and H. Each energy is the difference of two self-consistent total energies, with and without the hole (ΔSCF). The hole is spherical and has no spin, and the rest of the core is frozen. The runs have no spin. The electron goes to the Fermi level. Our own classical correction, for a charge and its mirror image with the calculated dipole, takes out the repulsion of the hole's periodic images. Charges are Bader's, from critic2, and count the hole's own. They're only a rough guide to a shift, since a hole makes its atom's basin swell, and the border between two atoms of one element moves easily. So a species' gain of Bader electrons overstates what the hole draws from the slab, most of all where its atom is bonded to the surface. A bond here is a distance within about 0.4 Å of the sum of two covalent radii. For H that is 0.3 Å, so a line's fragment may be named without an H that bridges to the surface.", "scale": "The calculation gives only differences, so each functional is made to match one measured line of each element, which no shift depends on: Al 2p3/2 at 72.7 eV from the Fermi level in aluminium (as given by Preobrajenski et al., 2021); C 1s at 290.84 eV in CH4 gas (as given by Wang and Chong, 2025); Mo 3d5/2 at 227.9 eV from the Fermi level in molybdenum (as given by the X-Ray Data Booklet).", "known_errors": "Our lab check was on faces of metals, clean and with atoms or small molecules. r²SCAN missed 19 measured shifts of the substrate's own top atoms by 0.07 eV on average, or 20% of their mean size (RPBE by 0.06 eV and PBEsol by 0.06 eV), and by 0.1 at most, and had the right sign in 15 of the 15 of 0.2 eV or more. It missed 34 binding energies by 0.20 eV on average, or 0.05% (RPBE by 0.26 eV and PBEsol by 0.27 eV), and by 0.7 at most. In a change of those from one species or surface to another it missed by 0.29 eV, or 23% of the changes' mean size. That met our own marks. It had no case like this one, with such a species on this sort of substrate, so these values' errors may be larger. The scale of Al is set in a metallic crystal, and carries over to other materials less well. On such scales r²SCAN's binding energies of gases were off from measurements by -0.1 to +0.1 eV for Sn, -1.2 to -0.3 eV for Ti, -1.1 to -0.3 eV for Cr, +0.3 to +0.4 eV for Fe and +0.2 to +0.9 eV for Co (at most 0.3%), and no other element was tested. A distance between such a line and another element's has that error too, and shifts between like compounds should be surer. On the molecules by which we chose the PAW files, r²SCAN's shifts differed on average from those of all-electron PySCF, whose whole core relaxes, by 0.15 eV for Al (6%; 6 molecules; 0.09 eV in the final-state part alone), 0.05 eV for C (1%; 10 molecules; 0.03 eV in the final-state part alone) and 0.17 eV for Mo (3%; 4 molecules; 0.04 eV in the final-state part alone). In tests on Al, Cu or Ru, a line moved by 0.02 eV on average and 0.07 at most with the holes twice as far apart, at the same coverage (6 holes, in PBEsol); by 0.01 eV on average and 0.02 at most with a finer k-mesh (6 holes, in PBEsol); by 0.04 eV on average and 0.14 at most with a cutoff of 600 eV and exact projectors (6 holes, in r²SCAN). At the top of a tall species the holes' distance moved one by 0.11 eV. No thicker slab of a metal was tested. No shift of a surface species from a free molecule was checked against measurements, and such a one also has the error of the face's vacuum level. The lines are for this coverage, and include the field of the species in the other cells. In three PBEsol tests outside metals, a quarter of the coverage moved a line by 0.14 to 0.37 eV, or 14 to 27% of the species' change to the vacuum level. A line also depends on its structure: bonds 0.02 Å shorter moved one molecule's Hf 4f by 0.22 eV.", "substrate": {"about": "Its own lines are of a hole in a supercell of 64 atoms of the bulk crystal, at the slab's calculated lattice. The scales' crystals have lattices of their own, so even a pure metal's line can differ a little from the one that sets its scale.", "binding_energy_eV": {"Mo 3d5/2": {"r²SCAN": 227.9, "RPBE": 227.9, "PBEsol": 227.9}}, "clean_face's_work_function_eV": {"r²SCAN": 4.63, "RPBE": 4.45, "PBEsol": 4.74}, "work_function_with_the_species_in_r²SCAN_eV": 4.15}, "lines": [{"line": "Al 2p3/2", "atom": "Al1", "which_is": "Al in CH3Al, bonded to C, and to 4 Mo of the surface", "atoms_like_it_with_itself": 1, "bond_lengths_ang": {"C": [1.96], "surface Mo": [2.57, 2.69, 2.87, 3.08]}, "height_over_the_clean_face's_outermost_heavy_atom_ang": 2.1, "binding_energy_eV": {"r²SCAN": 71.91, "RPBE": 72.02, "PBEsol": 72.07}, "shifts": [{"from": "free AlMe3's Al bonded to 3 C", "eV": {"r²SCAN": -2.79, "RPBE": -2.82, "PBEsol": -2.51}, "initial-state_part_in_r²SCAN_eV": 0.88, "final-state_part_in_r²SCAN_eV": -3.67}], "in_r²SCAN": {"bader_charge_without_and_with_the_hole_e": [1.31, 0.23], "species'_gain_of_bader_electrons_with_the_hole": 1.91, "correction_for_the_hole's_images_already_included_eV": 0.0}}, {"line": "C 1s", "atom": "C2", "which_is": "C in CH3, bonded to 3 H, and to 3 Mo of the surface", "atoms_like_it_with_itself": 2, "bond_lengths_ang": {"H": [1.1, 1.12, 1.14], "surface Mo": [2.28, 2.36, 2.43]}, "height_over_the_clean_face's_outermost_heavy_atom_ang": 1.7, "binding_energy_eV": {"r²SCAN": 284.17, "RPBE": 284.23, "PBEsol": 284.3}, "shifts": [{"from": "free AlMe3's C bonded to 3 H and Al", "eV": {"r²SCAN": -0.65, "RPBE": -0.76, "PBEsol": -0.51}, "initial-state_part_in_r²SCAN_eV": 2.63, "final-state_part_in_r²SCAN_eV": -3.28}], "in_r²SCAN": {"bader_charge_without_and_with_the_hole_e": [-0.58, -1.3], "species'_gain_of_bader_electrons_with_the_hole": 0.63, "correction_for_the_hole's_images_already_included_eV": 0.0}}, {"line": "C 1s", "atom": "C3", "which_is": "C in CH3Al, bonded to 3 H and Al", "atoms_like_it_with_itself": 1, "bond_lengths_ang": {"H": [1.09, 1.09, 1.09], "Al": [1.96]}, "height_over_the_clean_face's_outermost_heavy_atom_ang": 4.0, "doubt": "The hole draws much of an electron from the slab, although it lies over 4 Å above the surface. That state may be weak in a spectrum, whose main line would then lie higher.", "binding_energy_eV": {"r²SCAN": 283.54, "RPBE": 283.62, "PBEsol": 283.65}, "shifts": [{"from": "free AlMe3's C bonded to 3 H and Al", "eV": {"r²SCAN": -1.28, "RPBE": -1.37, "PBEsol": -1.16}, "initial-state_part_in_r²SCAN_eV": 0.83, "final-state_part_in_r²SCAN_eV": -2.11}], "in_r²SCAN": {"bader_charge_without_and_with_the_hole_e": [-0.76, -1.36], "species'_gain_of_bader_electrons_with_the_hole": 0.95, "correction_for_the_hole's_images_already_included_eV": -0.15}}, {"line": "Mo 3d5/2", "atom": "Mo4", "which_is": "surface Mo bonded to H and 10 Mo, and to C and Al of the species", "atoms_like_it_with_itself": 1, "bond_lengths_ang": {"H": [2.12], "Mo": "2.70 to 3.25", "species C": [2.43], "species Al": [2.69]}, "height_over_the_clean_face's_outermost_heavy_atom_ang": 0.1, "binding_energy_eV": {"r²SCAN": 227.72, "RPBE": 227.72, "PBEsol": 227.72}, "shifts": [{"from": "the substrate's own line", "eV": {"r²SCAN": -0.17, "RPBE": -0.18, "PBEsol": -0.18}, "initial-state_part_in_r²SCAN_eV": -0.08, "final-state_part_in_r²SCAN_eV": -0.09}], "in_r²SCAN": {"bader_charge_without_and_with_the_hole_e": [-0.08, -0.52], "correction_for_the_hole's_images_already_included_eV": 0.0}}, {"line": "Mo 3d5/2", "atom": "Mo5", "which_is": "surface Mo bonded to 10 Mo, and to C and Al of the species", "atoms_like_it_with_itself": 1, "bond_lengths_ang": {"Mo": "2.70 to 3.17", "species C": [2.32], "species Al": [3.08]}, "height_over_the_clean_face's_outermost_heavy_atom_ang": 0.1, "binding_energy_eV": {"r²SCAN": 227.83, "RPBE": 227.81, "PBEsol": 227.81}, "shifts": [{"from": "the substrate's own line", "eV": {"r²SCAN": -0.07, "RPBE": -0.09, "PBEsol": -0.09}, "initial-state_part_in_r²SCAN_eV": 0.02, "final-state_part_in_r²SCAN_eV": -0.09}], "in_r²SCAN": {"bader_charge_without_and_with_the_hole_e": [0.22, -0.24], "correction_for_the_hole's_images_already_included_eV": 0.0}}, {"line": "Mo 3d5/2", "atom": "Mo6", "which_is": "surface Mo bonded to 10 Mo, and to C of the species", "atoms_like_it_with_itself": 4, "bond_lengths_ang": {"Mo": "2.65 to 3.17", "species C": [2.36]}, "height_over_the_clean_face's_outermost_heavy_atom_ang": 0.0, "binding_energy_eV": {"r²SCAN": 227.76, "RPBE": 227.74, "PBEsol": 227.75}, "shifts": [{"from": "the substrate's own line", "eV": {"r²SCAN": -0.13, "RPBE": -0.15, "PBEsol": -0.15}, "initial-state_part_in_r²SCAN_eV": -0.02, "final-state_part_in_r²SCAN_eV": -0.11}], "in_r²SCAN": {"bader_charge_without_and_with_the_hole_e": [0.14, -0.3], "range_of_the_like_atoms'_initial-state_shifts_from_this_one_eV": [-0.05, 0.03], "correction_for_the_hole's_images_already_included_eV": 0.0}}, {"line": "Mo 3d5/2", "atom": "Mo7", "which_is": "surface Mo bonded to 10 Mo, and to Al of the species", "atoms_like_it_with_itself": 2, "bond_lengths_ang": {"Mo": "2.62 to 3.25", "species Al": [2.57]}, "height_over_the_clean_face's_outermost_heavy_atom_ang": 0.0, "binding_energy_eV": {"r²SCAN": 227.53, "RPBE": 227.53, "PBEsol": 227.53}, "shifts": [{"from": "the substrate's own line", "eV": {"r²SCAN": -0.37, "RPBE": -0.36, "PBEsol": -0.37}, "initial-state_part_in_r²SCAN_eV": -0.33, "final-state_part_in_r²SCAN_eV": -0.04}], "in_r²SCAN": {"bader_charge_without_and_with_the_hole_e": [-0.41, -0.87], "range_of_the_like_atoms'_initial-state_shifts_from_this_one_eV": [0.0, 0.25], "correction_for_the_hole's_images_already_included_eV": 0.0}}], "agreement_of_the_functionals": {"shifts_whose_sign_they_agree_on": 6, "shifts_whose_sign_they_disagree_on": 0, "other_shifts_within_0.1_eV_of_zero_in_one_or_more": 1, "their_mean_span": "0.12 eV, or 15% of the shifts' mean size"}, "clean_face's_top_atoms'_binding_energies_in_r²SCAN_eV": ["Mo bonded to 10 Mo, 0.0 Å deep: 227.71", "Mo bonded to 14 Mo, 2.1 Å deep: 228.03"], "structure": {"about": "In Å, with z along the outward normal. The atoms with lines are numbered, and the rest of the species and the slab's nearest atoms follow.", "cell_ang": [[10.891, 0.0, 0.0], [-3.63, 10.268, 0.0], [0.0, 0.0, 22.0]], "atoms": ["Al1 0.00 0.00 0.00", "C2 1.21 3.34 -0.34", "C3 -0.05 0.24 1.95", "Mo4 0.89 1.58 -1.98", "Mo5 -1.81 1.49 -1.99", "Mo6 2.67 4.07 -2.05", "Mo7 -0.98 -1.07 -2.12", "H 2.19 3.73 0.04", "H 1.21 2.26 0.00", "H 0.45 3.82 0.29", "C -3.13 2.43 -0.32", "H -4.10 2.03 0.07", "H -3.08 3.48 0.07", "H -2.35 1.88 0.26", "H -0.95 -0.22 2.37", "H 0.81 -0.23 2.42", "H -0.05 1.30 2.23", "Mo -4.55 1.56 -2.03", "Mo -2.76 4.07 -2.04", "Mo -0.07 4.14 -2.05", "Mo -1.87 -2.33 -4.24", "Mo 5.31 4.14 -2.08", "Mo -0.04 0.24 -4.23", "Mo 1.77 2.82 -4.22", "Mo -3.67 -1.03 -2.07", "Mo -0.95 2.81 -4.19", "Mo 3.60 5.38 -4.23", "Mo -2.78 0.26 -4.20", "Mo -0.02 -3.62 -2.06", "Mo 1.77 -1.00 -2.02", "Mo 1.76 6.69 -2.09", "Mo 3.69 1.48 -2.08", "Mo 0.87 -2.33 -4.22", "Mo 0.87 5.38 -4.20", "Mo 4.50 2.82 -4.20", "Mo -2.77 -3.60 -2.09", "Mo 2.68 0.25 -4.20", "Mo -3.66 2.81 -4.20"]}, "run_times": ["the ground state of a slab in VASP, in PBEsol and then RPBE and then r²SCAN (77 atoms): 2,772 s on 16 vCPUs (AMD EPYC).", "a core hole of a slab in VASP, in PBEsol and then RPBE and then r²SCAN, 7 runs (77 atoms): 2,008 to 4,237 s each on 16 vCPUs (AMD EPYC, Intel Xeon)."]}